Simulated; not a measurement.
{"formula": "Ta3MoFe2", "space_group": "P4/mmm", "property": "electric field gradients and quadrupole couplings", "method": {"name": "r²SCAN", "program": "dft", "known_error": "In our tests on 74 crystals, none a known magnet or with a U, 83 quadrupole couplings lay typically 10% from the measured ones, but small ones can be far off, and in four salts with nearly degenerate d orbitals Fe's Mössbauer splittings were mostly 1.6 to 3 times too large."}, "notes": ["The gradients are for atoms at rest. Vzz is the tensor's principal value of largest size. A coupling is the size of eQVzz/h, for the isotope's tabulated quadrupole moment Q (Stone, IAEA, INDC(NDS)-0833, 2021). A site's number counts its element's sites in the structure's order.", "Spin–orbit coupling is left out, which can move the gradients at and beside Ta. In our tests it moved some heavy elements' by next to nothing, and Bi's in Bi₂Se₃ by over half.", "The gradients are those of the magnetic state, whose order, uneven filling of the orbitals or slight distortion can give a site a gradient or an asymmetry that the structure's symmetry forbids. Where it makes a site's atoms differ, the largest is given. An NQR line leaves out the hyperfine field of that order, which would split it.", "The remaining notes are on the crystal's structure and ground state.", "r²SCAN puts the magnetic metals Cr, Fe and Co too low in energy beside many of their compounds, so one that has been made can seem unstable, most of all where that element is among its competing phases.", "r²SCAN can give a metal moments that are too large, or that the real one lacks, and can choose the wrong order."], "caution": "Some of these results are doubtful; see the notes after them.", "values": {"sites": {"Ta1": {"Vzz_1e21_V_per_m2": 8.71, "asymmetry": 0.0, "isotope": "181Ta", "quadrupole_coupling_size_MHz": 668, "highest_NQR_line_MHz": 143}, "Ta2": {"Vzz_1e21_V_per_m2": 2.93, "asymmetry": 0.0, "isotope": "181Ta", "quadrupole_coupling_size_MHz": 225, "highest_NQR_line_MHz": 48.2}, "Mo": {"Vzz_1e21_V_per_m2": 4.84, "asymmetry": 0.0, "Vzz_axis": "along c", "isotope": "95Mo", "quadrupole_coupling_size_MHz": 2.58, "highest_NQR_line_MHz": 0.773}, "Fe": {"Vzz_1e21_V_per_m2": -1.98, "asymmetry": 0.0}}}, "structure": {"cell": {"a": 3.142, "c": 9.206}, "sites": [["Ta", "1a", 0, 0, 0], ["Ta", "2g", 0, 0, 0.327], ["Mo", "1d", 0.5, 0.5, 0.5], ["Fe", "2h", 0.5, 0.5, 0.1588]], "relaxed_in": "r²SCAN", "starting_structure": "a calculated one from the Alexandria database"}, "ground_state": {"method": "r²SCAN", "program": "dft", "energy_above_hull_meV_per_atom": 59, "magnetic_order": "antiferromagnetic"}, "notes_on_the_results": {"notes": ["By Löwdin's projections, Mo's d orbitals hold 5.50 electrons, and dxy + dx²−y² − (dxz + dyz)/2 − dz² is −0.03, with z along the axis of Vzz. These counts move charge from anions to cations, so they compare only between sites with like neighbours, and to about 0.03 electron. A positive imbalance makes Vzz more positive, but uneven p orbitals, which aren't counted, often outweigh it.", "At Ta1, Ta2 and Fe, a coarser mesh of k-points may change the gradient by up to a quarter, or by 0.04 × 10²¹ V/m² where it is small."]}, "run_times": {"this_property": ["r²SCAN single point with electric field gradients, 2 runs (12 atoms, spin-polarised): 29 s (484 k-points) and 61 s (1,024 k-points) on 16 vCPUs (AMD EPYC).", "r²SCAN single point (12 atoms, 484 k-points, spin-polarised): 31 s on 16 vCPUs (AMD EPYC).", "Together these used 32 vCPU-minutes."]}}